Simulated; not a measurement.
{"formula": "Ba2ZrO4", "space_group": "I4/mmm", "property": "large polarons", "method": {"name": "r²SCAN, by Fröhlich's model and Feynman's solution of it, from the band masses, the Born charges and the vibrations at Γ", "program": "dft", "known_error": "In our tests on six simple semiconductors and halides, the electrons' coupling lay within 20% of the value that follows from measurements in five (listed by Devreese, arXiv:cond-mat/0004497) and was half of it in CuCl (whose measured phonon we took from memory), and holes, edges of d or f bands and compounds of Pb, Bi or Po weren't tested."}, "notes": ["Masses are in electron masses, at the polar phonons' energy from each band edge, and α is the Fröhlich coupling. The model leaves out short-range forces, which can trap a carrier whatever its α.", "Here k is in the reciprocal vectors of the cell that is given.", "The remaining notes are on the crystal's structure and ground state.", "The gap in r²SCAN is typically 20 to 30% too narrow, by our tests."], "structure": {"cell": {"a": 4.196, "c": 13.475}, "sites": [["Ba", "4e", 0, 0, 0.3526], ["Zr", "2a", 0, 0, 0], ["O", "4c", 0, 0.5, 0], ["O", "4e", 0, 0, 0.1572]], "relaxed_in": "r²SCAN", "starting_structure": "a calculated one from the Materials Project"}, "values": {"electron_frohlich_coupling": 2.85, "electron_polaron_binding_meV": 179, "electron_polaron_mass_m_e": 1.4, "hole_frohlich_coupling": 4.6, "hole_polaron_binding_meV": 294, "hole_polaron_mass_m_e": 7.2, "mean_longitudinal_polar_phonon_meV": 60}, "ground_state": {"method": "r²SCAN", "program": "dft", "energy_above_hull_meV_per_atom": 0, "magnetic_order": "none"}, "notes_on_the_results": {"notes": ["ε∞ is 4.15 and ε₀ is 35.6, and 1/ε∞ − 1/ε₀, as a mean over directions, is 0.211. The longitudinal polar modes that screen most lie between 33 and 80 meV.", "Electrons, at Γ: the conductivity mass is 0.58, and α uses ⟨√m⟩² = 0.81. Summed over the polar modes, α is 2.85, and with a mean phonon of 60 meV the length √(ħ/2mω) is 8.8 Å. The polaron is bound by 179 meV, and its mass is 1.4. With the band's anisotropy, the coupling adds to the polaron's mass, to first order, as α = 3.99 would in a round band. By direction and band, the masses run from about 0.38 to 30 or more, so one mass stands for them only roughly. Many carriers would lie further from the edge than the band was followed, so the conductivity mass and the polaron's mass are rough.", "Holes, at a point near k = (0.29, 0, 0): the conductivity mass is 1.9, and α uses ⟨√m⟩² = 2.0. Summed over the polar modes, α is 4.60, and with a mean phonon of 60 meV the length √(ħ/2mω) is 5.7 Å. The polaron is bound by 294 meV, and its mass is 7.2. With the band's anisotropy, the coupling adds to the polaron's mass, to first order, as α = 5.24 would in a round band. By direction and band, the masses run from about 0.98 to 4.7 or more, so one mass stands for them only roughly. So heavy a carrier, with so short a length, may really be a small polaron, which this model doesn't describe. The band is no ellipsoid, and by a rough estimate its warping could change the polaron's mass by a tenth to a fifth. Another valley at the zone-boundary point k = (0.5, 0.5, 0), 0.10 eV further from the gap, is left out.", "Each band within 0.12 eV of an edge is calculated out to 0.4 Å⁻¹ from it, and interpolated smoothly between the calculated directions. The conductivity mass is from the carriers' mean squared speed in those bands, by Boltzmann's weights. Their kT is set to two fifths of the phonons' energy, so that a parabolic band's current would be carried at that energy.", "For the coupling and the range of masses, a band is taken as a parabola in each direction, which understates α and the polaron's mass where it flattens further out. Where it doesn't reach the phonons' energy, the parabola is fitted where it comes nearest to that, and is rough. In the coupling, a split-off band counts by its Boltzmann factor at 300 K, or is left out if it's over 0.04 eV away and flat in some direction. A polaron's mass is the conductivity mass times the factor that Feynman's whole solution gives for the ellipsoid that best fits its band."]}, "run_times": {"this_property": ["r²SCAN DFPT Γ-point phonons, permittivity and Born charges with their ground state (7 atoms, 72 k-points, 72-point k-mesh for the field's response in a reduced basis): 3.1 min on 4 vCPUs (Intel Xeon 6975P-C).", "r²SCAN single point with band energies, 7 runs (7 atoms, 72 k-points): from 3 s (bands at 1 k-point) to 18 s (bands at 169 k-points) on 4 vCPUs (Intel Xeon), summing to 46 s.", "Together these used 15 vCPU-minutes."]}}